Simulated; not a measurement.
{"formula": "Cu2TiF8", "space_group": "C2/m", "property": "effective masses", "method": {"name": "r²SCAN+rVV10 without spin–orbit coupling or phonons, as the bare bands' conductivity masses, averaged over each edge's carriers at 300 K", "program": "The DFT code and BoltzTraP2 26.3.1"}, "notes": ["By the lengths of its bonds it only just counts as layered, so the mass within its layers needn't be that of separate sheets.", "A carrier's mass is the harmonic mean over directions.", "The distance to the next band is the least at one k-point, among the states within 0.1 eV of the edge.", "The moments are held in their order, which a real crystal may have lost at 300 K. Another order, even of nearly the same energy, can halve or double a heavy mass.", "Values are capped at 50 mₑ. A heavier mass is only rough, and the interpolation's noise can make it far too light.", "The remaining notes are on the crystal's structure and ground state.", "Without a U, the gap in r²SCAN+rVV10 of a compound with moments on an open d shell can be several times too narrow.", "r²SCAN+rVV10 can choose the wrong magnetic order, or give one to a crystal that really has none."], "caution": "Some of these results are doubtful; see the notes after them.", "values": {"electron_mass_mₑ": 48, "electron_masses_by_direction_mₑ": {"at 4° from a": 24, "at 4° from the normal to the ab plane": "over 50", "along b": "over 50"}, "electron_mass_within_layers_mₑ": 36, "electron_density_of_states_mass_mₑ": 22, "effective_density_of_conduction_states_at_300_K_per_cm3": 2.6e+21, "distance_to_the_next_conduction_band_of_its_spin_eV": 0.12, "hole_mass_mₑ": "over 50", "hole_masses_by_direction_mₑ": {"along b": "over 50", "along a": "over 50", "normal to the ab plane": "over 50"}, "hole_mass_within_layers_mₑ": "over 50", "hole_density_of_states_mass_mₑ": 33, "effective_density_of_valence_states_at_300_K_per_cm3": 4.7e+21, "distance_to_the_next_valence_band_of_its_spin_eV": 0.0}, "structure": {"cell": {"a": 7.922, "b": 7.085, "c": 4.765, "beta": 102.99}, "sites": [["Cu", "4i", 0.3236, 0, 0.5292], ["Ti", "2a", 0, 0, 0], ["F", "4i", 0.171, 0, 0.784], ["F", "4i", 0.4438, 0, 0.2396], ["F", "8j", 0.1289, 0.1764, 0.2533]], "relaxed_in": "r²SCAN+rVV10", "starting_structure": "a calculated one from the Alexandria database"}, "ground_state": {"method": "r²SCAN+rVV10", "program": "dft", "energy_above_hull_meV_per_atom": 85, "magnetic_order": "antiferromagnetic"}, "notes_on_the_results": {"notes": ["Electrons: 23.7 mₑ at 4° from a, 73 at 4° from the normal to the ab plane and 170 along b, with a harmonic mean of 48.5. Within the layers the mass runs from 23.7 mₑ at 4° from a to 73 at 4° from the normal to the ab plane, with a harmonic mean of 35.8, or 32.1 with the heavier counted as 50. Their density-of-states mass, with all bands and valleys, is 22.2 mₑ. At the edge's own wavevector, the next band of its spin lies 0.18 eV higher. Among the states within 0.1 eV of the edge, that vertical distance falls to about 0.12 eV.", "Holes: 52 mₑ along b, 65 along a and 2300 normal to the ab plane, with a harmonic mean of 85. Within the layers the mass runs from 65 mₑ along a to 2300 normal to the ab plane, with a harmonic mean of 130. Their density-of-states mass, with all bands and valleys, is 33.0 mₑ. At the edge's own wavevector, the next band of its spin lies 0.06 eV lower. Among the states within 0.1 eV of the edge, that vertical distance falls to zero.", "The gap of these bands, 1.72 eV, is well under HSE06's, 4.92, but HSE06 can overstate the gaps of such compounds, so either may be the nearer.", "The magnetic cell is twice as large as the crystal's primitive cell. That folds the bands, so the next band can be the same one, brought from another wavevector."], "on_the_method": {"known_error": "We have no test on magnets or on bands as narrow as its electrons' and holes', whose masses depend strongly on the functional, and whose real carriers often hop as small polarons."}}, "run_times": {"this_property": ["r²SCAN+rVV10 single point with band energies, 5 runs (22 atoms, 162 k-points, spin-polarised): from 19 s (bands at 2 k-points) to 88 s (bands at 320 k-points) on 16 vCPUs, summing to 3.8 min.", "BoltzTraP2, band interpolation and Boltzmann transport (22 atoms, 12 bands, 79 irreducible k-points): 6 s on 4 vCPUs (AMD EPYC).", "Together these used 61 vCPU-minutes."]}}